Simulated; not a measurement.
{"formula": "Te2SeO7", "space_group": "Pmn2_1", "property": "point defect", "of": {"defect": "interstitial O"}, "method": {"name": "HSE06 supercell at one k-point, with the atoms held where r²SCAN+rVV10 left them after a search in PBEsol, and corrected for its size", "program": "VASP 6.6.1, with our DFT code for the band gap and the permittivities, and pydefect 0.10.1 for the correction"}, "notes": ["Charges from +2 to −2 were calculated, in a supercell of 80 atoms whose images lie 11.3 Å apart. There, at one mean-value k-point, away from Γ, VASP relaxed 17 defect structures with PBEsol, and then, with r²SCAN+rVV10, the best at each charge that the defect held. A relaxation stops, often at its first step in the second functional, once it is predicted to gain under 4 meV more in the first or 8 meV in the second, and that gain is counted. One that runs out of steps may have up to 50 meV left. The size correction (after Kumagai and Oba) uses a static permittivity of 12.2 to 15.3 by axis.", "Only its likeliest places were calculated, so a lower one may have been missed. Only the nearest neighbours are listed, so longer bonds may be left out.", "The remaining notes are on the crystal's structure and ground state.", "The gap in r²SCAN+rVV10 is typically 20 to 30% too narrow, by our tests."], "caution": "Some of these results are doubtful; see the notes after them.", "values": {"host_band_gap_eV": 4.55, "stable_charges": null, "transition_levels": [{"charges": "+2/0", "above_valence_band_eV": null, "below_conduction_band_eV": null}, {"charges": "0/-2", "above_valence_band_eV": 1.76, "below_conduction_band_eV": 2.79}]}, "structure": {"cell": {"a": 8.577, "b": 7.371, "c": 4.768}, "sites": [["Te", "4b", 0.2062, 0.1709, 0], ["Se", "2a", 0, 0.4595, 0.4315], ["O", "2a", 0, 0.103, 0.1293], ["O", "2a", 0, 0.3027, 0.6792], ["O", "2a", 0, 0.6649, 0.5561], ["O", "4b", 0.1588, 0.431, 0.2363], ["O", "4b", 0.2147, 0.9165, 0.8469]], "relaxed_in": "r²SCAN+rVV10", "starting_structure": "a calculated one from the Open Quantum Materials Database"}, "ground_state": {"method": "r²SCAN+rVV10", "program": "our DFT code", "energy_above_hull_meV_per_atom": 37, "magnetic_order": "none"}, "notes_on_the_results": {"notes": ["VASP then ran HSE06 on five of the defect's structures and on the perfect cell, with the atoms held. Those are the states that were stable in r²SCAN or might become so, and the hybrid hasn't tested any other charge. The valence-band top is the perfect cell's highest level, moved by r²SCAN's step from its k-point to the true top, and the gap of 4.5 eV is HSE06's by our DFT code. These values leave out spin–orbit coupling, which narrows the ground state's gap by 0.04 eV.", "The study in r²SCAN has these doubts. At a charge of +2, but for the move of the valence-band top to HSE06's, holes are bound hardly more deeply than in the perfect crystal, if at all, and may lie on the host. So that charge isn't counted. Whether a charge more positive than 0 is stable isn't known, since that turns on an energy that this method can't give. The hybrid ran only on its structures, so a level beside a charge of +2 isn't settled here either.", "As the Fermi level rises through the gap, the defect's charge seems to go from +2 to 0, then −2. (+2/0) isn't settled, and came out 1.05 eV above the valence-band top and 3.50 eV below the conduction-band bottom. It takes more than one electron at once (negative U), and there the charge +1 lies 0.25 eV higher. (0/−2) lies 1.76 eV above the valence-band top and 2.79 eV below the conduction-band bottom. It takes more than one electron at once (negative U), and there the charge −1 lies 0.16 eV higher.", "Counting from the valence-band top, the study from r²SCAN+rVV10's energies, in the same gap, has (+2/0) at 1.05 eV; (0/−2) at 1.63 eV. Not all of that study's levels are settled.", "At a charge of −2, it has 1 Se at 1.62 Å, and 2 O atoms have moved 1.2 Å away from it. At a charge of 0, it has 1 O at 1.47 Å. At a charge of +2, it has 1 O at 1.45 Å.", "At a charge of −1, HSE06 leaves a force of 1.4 eV/Å, net of any in the perfect cell, on an atom of a localised state that misses being stable by 0.16 eV, so that state might gain up to some tenths of an eV by relaxing.", "HSE06 often makes so wide a gap too narrow, by a few tenths of an eV or, in the widest, by over 2 eV, so levels may lie further from one edge or both than is given, and one just inside the true gap may be missed."], "on_the_method": {"known_error": "This sort of defect wasn't checked systematically, but donors' levels deeper than 0.1 eV were 0.3 eV from measured ones on average, and anion vacancies' 0.5 eV."}}, "run_times": {"this_property": ["Our DFT code, r²SCAN single point, 2 runs (20 atoms): 11 s (45 k-points) and 34 s (144 k-points) on 4 vCPUs (Intel Xeon).", "Our DFT code, r²SCAN single point with band energies, 2 runs (20 atoms, 45 k-points): 14 s (bands at 47 k-points) and 17 s (bands at 64 k-points) on 16 vCPUs (AMD EPYC).", "Our DFT code, r²SCAN single point with band energies, 2 runs (20 atoms): 16 s (72 k-points, bands at 4 k-points) and 23 s (45 k-points, bands at 10 k-points) on 4 vCPUs (AMD EPYC).", "Our DFT code, HSE06 single point with band energies (20 atoms, 24 k-points, bands at 4 k-points): 1.8 min on 16 vCPUs (AMD EPYC).", "Our DFT code, r²SCAN DFPT Γ-point phonons, permittivity and Born charges with their ground state (20 atoms, 45 k-points, further k-points of its own for the field's response): 56 s on 16 vCPUs (AMD EPYC).", "pydefect, finite-size charge corrections, 20 runs: 2 to 3 s each on 4 vCPUs (AMD EPYC), summing to 43 s.", "Its runs, timed or not, include those on the perfect crystal, and the semilocal search for the defect's structures."]}}